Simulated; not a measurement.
{"formula": "ScWN3", "space_group": "R3c", "property": "point defect", "of": {"defect": "Sc vacancy"}, "method": {"name": "r²SCAN supercell at one k-point, searched from several starting structures in PBEsol, corrected for its size, and set against HSE06's band edges", "program": "VASP 6.6.1, with our DFT code for the band edges and the permittivity, and pydefect 0.10.1 for the correction"}, "notes": ["Charges from +3 to −3 were calculated, in a supercell of 80 atoms whose images lie 10.6 Å apart. There, at one mean-value k-point, away from Γ, VASP relaxed 42 defect structures with PBEsol, and then, with r²SCAN, the best at each charge that the defect held. A relaxation stops, often at its first step in the second functional, once it is predicted to gain under 4 meV more in the first or 8 meV in the second, and that gain is counted. One that runs out of steps may have up to 50 meV left. The size correction (after Kumagai and Oba) uses a static permittivity of 23 to 90 by axis.", "At a charge of −1 or above, the vacancy's holes can bond the anions around it in many ways. So further starting structures brought those anions together, or moved one towards the empty site. The most promising new structures, if any, were also relaxed in r²SCAN, and count where it finds them clearly lower. A still lower one isn't ruled out.", "The remaining notes are on the crystal's structure and ground state.", "The gap in r²SCAN is typically 20 to 30% too narrow, by our tests.", "With spin–orbit coupling a gap in r²SCAN is usually too narrow, so it needn't be nearer the real one than the gap without."], "caution": "Some of these results are doubtful; see the notes after them.", "structure": {"cell": {"a": 5.318, "c": 14.16}, "sites": [["Sc", "6a", 0, 0, 0], ["W", "6a", 0, 0, 0.2207], ["N", "18b", 0.0545, 0.3402, 0.2782]], "relaxed_in": "r²SCAN", "starting_structure": "a calculated one from the Alexandria database"}, "values": {"host_band_gap_eV": 2.44, "stable_charges": [3, -3], "further_charges_may_be_stable": true, "transition_levels": [{"charges": "+3/-3", "above_valence_band_eV": 1.45, "below_conduction_band_eV": 0.99}], "formation_energy_with_fermi_level_at_valence_band_top_eV": {"+3": -1.0, "+2": 0.57, "+1": 2.35, "-3": 7.71}, "formation_energy_with_fermi_level_in_mid_gap_eV": 2.66, "growth_for_these_energies": {"chemical_potentials_from_elements_at_0_K_eV": {"Sc": -4.36}, "in_equilibrium_with": ["the phases into which the crystal would decompose, in its place", "solid ScN from the Materials Project"]}, "capture_of_a_carrier": {"charge_before": 2, "captures": "hole", "zero_phonon_line_eV": 1.57, "relaxation_energy_eV": 0.72, "mean_phonon_energy_meV": null, "huang_rhys_factor": null, "classical_barrier_to_nonradiative_capture_eV": null, "emission_peak_if_radiative_eV": 0.85, "emission_width_at_300_K_eV": 0.64}}, "ground_state": {"method": "r²SCAN", "program": "our DFT code", "energy_above_hull_meV_per_atom": 49, "magnetic_order": "none"}, "notes_on_the_results": {"notes": ["Aligned by the mean electrostatic potential, HSE06's valence-band top lies 0.42 eV below r²SCAN's, and its conduction-band bottom 0.27 eV above r²SCAN's, whose gap is 1.75 eV with the supercell's settings. These values leave out spin–orbit coupling, which narrows the ground state's gap by 0.11 eV. Unless it is said below, a deep level stays put while those edges move, so its depth changes by that edge's shift.", "The level (+3/−3) is where those two charges cross, but the charge −2 may be stable between them, since its hole might trap itself in so polar a crystal, and no distortion that would trap it was calculated. Whatever that state's energy, the charges −1 and −3 cross 0.83 eV above the valence-band top and 1.61 eV below the conduction-band bottom. The charge of +3 may not be stable at all, since the state at a charge of −2 may lie lower.", "At a charge of −3, its 6 nearest N (at first 2.19 to 2.27 Å away) move about 0.1 Å outwards. At a charge of +3, one N atom nearby moves 1.8 Å, and then has 2 N at 1.29 to 1.32 Å.", "At a charge of +1 it or the atoms near it can rearrange, but the best such structure that was found misses being stable by 0.45 eV where it comes nearest: one N atom nearby moves 1.2 Å, and then has 1 N at 1.23 Å, while one other N atom moves 0.8 Å.", "By these energies the crystal can't form from N₂ at 1000 K and 1 bar (−1.03 eV for N), so, of the growths that its competing phases allow, the one that needs the least of that gas is taken, whether or not it is the best. These energies put the crystal 48 meV per atom above its competing phases of other formulas, so it is taken as level with them, which narrows the chemical potentials' range or fixes them.", "At a charge of +2 the defect can capture a hole from the valence-band top, which frees 1.57 eV. The atoms then rearrange, by 12.2 amu^½ Å in mass-weighted distance, and give 0.72 eV to phonons, so the emission peaks at 0.85 eV. Of that relaxation, 0.19 eV is the correction for the cell's size, mostly for the ions' polarisation beyond it. The motion and its forces are only those within the cell. An atom moves by 1.5 Å or more, so that distance is too long if a like site lies nearer. By the forces that set off that motion, the phonons' mean energy is 97 meV, and so the Huang–Rhys factor is 7.4. That makes the band 0.62 eV wide at half its height in the cold, and 0.64 eV at 300 K. The two states' parabolas cross 0.25 eV up, which is the classical barrier to capture without light. Any error in HSE06's gap passes into these energies. This capture is at the level (+3/+2), 1.57 eV above the valence-band top and 0.87 eV below the conduction-band bottom. That isn't among the levels above, since the state at a charge of +2 misses being stable by 0.12 eV where it comes nearest. In that state, with one unpaired electron and 51% of the atoms' spin on one N and one W, one N atom nearby moves 1.3 Å, and then has 1 N at 1.18 Å, while one other N atom moves 0.7 Å towards the site. One pair of parabolas doesn't describe so long a move, so the phonons' energy, the Huang–Rhys factor and the barrier can't be trusted. In our tests in GaN, this method's emission peaks were 0.15 to 0.9 eV too low.", "These further numbers aren't settled. By r²SCAN's own states, at +3, +2, +1, 0, −1 and −3, (+3/−3) lies 0.99 eV below the conduction-band bottom. With a calculated band mass of 1.3 free-electron masses, a hydrogen-like model would bind the hole at a charge of −2 by roughly 0.05 eV.", "With the Fermi level at the valence-band top, W on Sc's site and a distant vacancy of W together cost 3.1 eV less, so there this vacancy may turn into such a pair.", "With the Fermi level at the valence-band top, the formation energy is 4.51 eV at a charge of 0 and 6.06 eV at −1. By these runs those charges are never stable.", "With the Fermi level less than 0.33 eV above the valence-band top its energy is below zero, so it would form until it had pushed the Fermi level back.", "Only the nearest neighbours are listed, so longer bonds may be left out. HSE06 often makes so wide a gap too narrow, by a few tenths of an eV or, in the widest, by over 2 eV, so levels may lie further from one edge or both than is given, and one just inside the true gap may be missed. The edges' error also passes into the formation energies of charged states, and of those with a shallow or localised carrier."], "on_the_method": {"known_error": "This sort of defect wasn't checked systematically, but donors' levels deeper than 0.1 eV were 0.4 eV from measured ones on average, and anion vacancies' 0.6 eV; formation energies were 0.5 eV off for Schottky and Frenkel pairs, nearly all in halides, and a like calculation of neutral oxygen vacancies was 0.8 eV off."}}, "run_times": {"this_property": ["Our DFT code, r²SCAN single point (10 atoms, 108 k-points): 9 s on 4 vCPUs (AMD EPYC).", "Our DFT code, HSE06 single point with band energies (10 atoms, 108 k-points, bands at 4 k-points): 41 s on 16 vCPUs (AMD EPYC).", "Our DFT code, r²SCAN single point with band energies (10 atoms, 196 k-points, bands at 4 k-points): 10 s on 4 vCPUs (AMD EPYC).", "Our DFT code, r²SCAN DFPT Γ-point phonons, permittivity and Born charges with their ground state (10 atoms, 5×5×5 k-mesh, further k-points of its own for the field's response): 23 s on 16 vCPUs (AMD EPYC).", "pydefect, finite-size charge corrections, 48 runs: 2 to 4 s each on 4 vCPUs, summing to 2.0 min.", "Its runs, timed or not, include those on the perfect crystal, and any on an element, but not those behind its hull of competing phases."]}}